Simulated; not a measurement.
{"formula": "Ca5Ag4Zn", "space_group": "P4/mmm", "property": "surface energy and work function", "of": {"face": "(1 1 0)", "termination": "Ca5Ag4Zn, with Ca5Ag4Zn at 2.61 Å beneath it as cut"}, "method": {"name": "r²SCAN on a slab", "program": "dft", "known_error": "In our r²SCAN tests, work functions were 0.2 eV too low on average and up to 0.7 (37 faces of 16 crystals), and five elements' mean surface energies within 21% of measurement; compounds' are untested."}, "notes": ["The surface stress is rough: in our test on one face of a metal, it went from 0.8 to 1.9 N/m with the mesh and the thickness.", "The cut breaks 16.8 Ca–Ag (3.19 Å), 10.5 Ca–Ca (3.69 Å), 8.4 Ag–Ag (3.69 Å) and 4.2 Ca–Zn (3.17 Å) bonds per nm², for the two new faces together.", "The slab is bare and stoichiometric. A learned potential (PET-OMat) chose its cut and starting positions, from which r²SCAN relaxed it. A reconstruction may have been missed, and no other thickness was tried."], "values": {"surface_energy_J_per_m2": 0.67, "work_function_eV": 2.89, "tensile_surface_stress_averaged_over_directions_N_per_m": 0.5, "outer_atoms_move_out_from_slab_middle_A": {"Ag": -0.31, "Zn": -0.22, "Ca": 0.1}}, "structure": {"cell": {"a": 3.689, "c": 18.287}, "sites": [["Ca", "1a", 0, 0, 0], ["Ca", "2g", 0, 0, 0.2004], ["Ca", "2g", 0, 0, 0.4017], ["Ag", "2h", 0.5, 0.5, 0.1002], ["Ag", "2h", 0.5, 0.5, 0.3013], ["Zn", "1d", 0.5, 0.5, 0.5]], "relaxed_in": "r²SCAN", "starting_structure": "a calculated one from the Alexandria database", "slab": {"atoms": 40, "thickness_A": 10.4, "surface_cell": {"a": 5.22, "b": 18.29, "gamma": 90.0}}}, "ground_state": {"method": "r²SCAN", "program": "dft", "energy_above_hull_meV_per_atom": 35, "magnetic_order": "none"}, "run_times": {"this_property": ["The learned potential PET-OMat, first guess at the structure, which DFT may not use (10 atoms): 11 s on 4 vCPUs (AMD EPYC).", "The learned potential PET-OMat, screening and relaxations of candidate slabs, 4 runs (at most 112 atoms): from 23 s (1 face) to 4.8 min (15 faces) on 16 vCPUs, summing to 6.4 min.", "r²SCAN relaxation in a fixed cell, 5 runs (cell with vacuum): from 9 s (10 atoms, 100 k-points, 4 steps) to 56 s (30 atoms, 20 k-points, 4 steps) on 16 vCPUs, summing to 2.9 min.", "r²SCAN single point, 6 runs: from 11 s (10 atoms, 900 k-points) to 2.8 min (30 atoms, 45 k-points, cell with vacuum) on 16 vCPUs, summing to 5.4 min.", "r²SCAN single point, 2 runs (10 atoms, 225 k-points, cell with vacuum): 42 to 45 s each on 4 vCPUs (AMD EPYC).", "Together these used 4.0 vCPU-hours.", "These runs were for 5 cuts of its faces together."]}}